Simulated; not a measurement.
{"formula": "Sr22Nb10O47", "space_group": "P1", "property": "Bader charges", "method": {"name": "r²SCAN, with Bader's analysis of the density", "program": "our DFT code", "known_error": "In our tests on over 100 crystals, our DFT code's and VASP's mean charges of an element differed by 0.01 e in the median, and by about 0.3 e at most, in perchlorates, where our DFT code's match a calculation with all the electrons."}, "notes": ["Sites are numbered by element in the order of the structure's list, and are given only where an element's atoms differ by 0.05 e or more.", "A Bader charge is not an oxidation state: in a salt it's usually smaller, and in an alloy it also counts how the atoms share the space.", "Our own script averages the atoms' charges, and gives any maximum of the density on a bond between two like atoms of a non-metal or metalloid to those atoms.", "The remaining notes are on the crystal's structure and ground state.", "In a wide-gap oxide of Ti, V, Nb, Ta, Mo or W, the gap in r²SCAN is typically 0 to 15% below the measured edge of absorption, by our tests."], "caution": "The crystal's structure or ground state is in some doubt; see the notes after the results.", "values": {"mean_charges_e": {"Sr": 1.61, "Nb": 2.73, "O": -1.34}, "charges_of_unlike_sites_e": {"Sr1": 1.61, "Sr2": 1.59, "Sr3": 1.62, "Sr4": 1.61, "Sr5": 1.59, "Sr6": 1.62, "Sr7": 1.61, "Sr8": 1.58, "Sr9": 1.64, "Sr10": 1.58, "Sr11": 1.61, "Sr12": 1.64, "Sr13": 1.58, "Sr14": 1.62, "Sr15": 1.62, "Sr16": 1.61, "Sr17": 1.64, "Sr18": 1.62, "Sr19": 1.61, "Sr20": 1.64, "Sr21": 1.58, "Sr22": 1.61, "Nb1": 2.66, "Nb2": 2.82, "Nb3": 2.66, "Nb4": 2.83, "Nb5": 2.7, "Nb6": 2.71, "Nb7": 2.72, "Nb8": 2.71, "Nb9": 2.71, "Nb10": 2.82, "O1": -1.36, "O2": -1.31, "O3": -1.38, "O4": -1.33, "O5": -1.4, "O6": -1.31, "O7": -1.28, "O8": -1.31, "O9": -1.33, "O10": -1.4, "O11": -1.4, "O12": -1.3, "O13": -1.41, "O14": -1.39, "O15": -1.38, "O16": -1.4, "O17": -1.3, "O18": -1.26, "O19": -1.42, "O20": -1.27, "O21": -1.39, "O22": -1.26, "O23": -1.43, "O24": -1.3, "O25": -1.28, "O26": -1.27, "O27": -1.27, "O28": -1.41, "O29": -1.3, "O30": -1.37, "O31": -1.31, "O32": -1.27, "O33": -1.33, "O34": -1.41, "O35": -1.17, "O36": -1.32, "O37": -1.31, "O38": -1.37, "O39": -1.33, "O40": -1.4, "O41": -1.17, "O42": -1.37, "O43": -1.38, "O44": -1.39, "O45": -1.31, "O46": -1.28, "O47": -1.39}, "mean_basin_volumes_Å3": {"Sr": 17.0, "Nb": 10.3, "O": 15.9}}, "structure": {"cell": {"a": 5.987, "b": 5.864, "c": 39.873, "alpha": 87.09, "beta": 91.97, "gamma": 119.08}, "sites": [["Sr", "1a", 0, 0, 0], ["Sr", "1a", -0.0042, 0.0919, 0.8378], ["Sr", "1a", 0.0775, 0.8989, 0.216], ["Sr", "1a", 0.123, 0.8574, 0.38], ["Sr", "1a", 0.2095, 0.7279, 0.761], ["Sr", "1a", 0.2004, 0.7557, 0.596], ["Sr", "1a", 0.3214, 0.7175, 0.9359], ["Sr", "1a", 0.3253, 0.7295, 0.8508], ["Sr", "1a", 0.46, 0.592, 0.1406], ["Sr", "1a", 0.4363, 0.5699, 0.2327], ["Sr", "1a", 0.4396, 0.5707, 0.3169], ["Sr", "1a", 0.5836, 0.4497, 0.5212], ["Sr", "1a", 0.557, 0.4261, 0.6139], ["Sr", "1a", 0.5588, 0.4318, 0.7005], ["Sr", "1a", 0.6489, 0.393, 0.8995], ["Sr", "1a", 0.6516, 0.3357, 0.9889], ["Sr", "1a", 0.7745, 0.2742, 0.0827], ["Sr", "1a", 0.7666, 0.244, 0.2799], ["Sr", "1a", 0.7747, 0.1932, 0.3693], ["Sr", "1a", 0.8986, 0.1312, 0.463], ["Sr", "1a", 0.877, 1.052, 0.7473], ["Sr", "1a", 0.8842, 0.0981, 0.6596], ["Nb", "1a", 0.1145, 0.8986, 0.1159], ["Nb", "1a", 0.1043, 0.9045, 0.2987], ["Nb", "1a", 0.2376, 0.7556, 0.4961], ["Nb", "1a", 0.2183, 0.7608, 0.6789], ["Nb", "1a", 0.3365, 0.7134, 0.034], ["Nb", "1a", 0.4599, 0.571, 0.4144], ["Nb", "1a", 0.5994, 0.3324, 0.7984], ["Nb", "1a", 0.8204, 0.2624, 0.1781], ["Nb", "1a", 0.943, 0.1193, 0.5587], ["Nb", "1a", 0.9878, 0.0526, 0.9188], ["O", "1a", 0.0133, 0.8571, 0.706], ["O", "1a", 0.0748, 0.7083, 0.1575], ["O", "1a", 0.0159, 0.5801, 0.3267], ["O", "1a", 0.1599, 0.3193, 0.1862], ["O", "1a", 0.0595, 0.368, 0.8883], ["O", "1a", 0.1041, 0.4633, 0.4166], ["O", "1a", 0.2481, 1.0781, 0.4935], ["O", "1a", 0.1988, 0.5673, 0.5378], ["O", "1a", 0.2827, 0.1772, 0.5666], ["O", "1a", 0.1595, 0.2079, 0.2677], ["O", "1a", 0.1461, 0.4485, 0.7092], ["O", "1a", 0.3255, 0.8292, 0.0879], ["O", "1a", 0.2044, 0.9692, 0.8886], ["O", "1a", 0.2349, 0.1227, 0.7838], ["O", "1a", 0.2972, 0.2692, 0.9462], ["O", "1a", 0.2726, 1.0542, 0.6464], ["O", "1a", 0.4487, 0.6858, 0.4682], ["O", "1a", 0.3255, 0.8563, 0.9917], ["O", "1a", 0.3224, 0.8303, 0.2671], ["O", "1a", 0.3534, 0.4131, 0.0263], ["O", "1a", 0.4192, 0.124, 0.3257], ["O", "1a", 0.4494, 0.7159, 0.3722], ["O", "1a", 0.4412, 0.6856, 0.6482], ["O", "1a", 0.5996, 0.2198, 0.1412], ["O", "1a", 0.5015, 0.421, 0.8372], ["O", "1a", 0.7318, 0.3896, 0.2137], ["O", "1a", 0.4763, 0.2711, 0.4062], ["O", "1a", 0.53, 0.9843, 0.7068], ["O", "1a", 0.7247, 1.0764, 0.5216], ["O", "1a", 0.5978, 0.9957, 0.7984], ["O", "1a", 0.6831, 0.9056, 0.1898], ["O", "1a", 0.8542, 0.2494, 0.594], ["O", "1a", 0.6775, 1.0052, 0.0364], ["O", "1a", 0.6843, 0.8498, 0.888], ["O", "1a", 0.7982, 0.7021, 0.0992], ["O", "1a", 0.6909, 0.5582, 0.7596], ["O", "1a", 0.8048, 0.7631, 0.5709], ["O", "1a", 0.7789, 0.1355, 0.9476], ["O", "1a", 0.8012, 0.862, 0.4169], ["O", "1a", 0.7904, 0.6911, 0.2709], ["O", "1a", 0.9207, 0.5594, 0.4796], ["O", "1a", 0.9048, 0.991, 0.3288], ["O", "1a", 0.8881, 0.7266, 0.9467], ["O", "1a", 0.9048, 0.5332, 0.6526], ["O", "1a", 0.981, 0.6064, 0.0363], ["O", "1a", 1.1222, 0.2199, 0.1134], ["O", "1a", 0.9676, 0.4753, 0.8102]], "relaxed_in": "r²SCAN", "starting_structure": "a calculated one from the Materials Project"}, "ground_state": {"method": "r²SCAN", "program": "our DFT code", "energy_above_hull_meV_per_atom": 57, "magnetic_order": "none"}, "notes_on_the_results": {"notes": ["The remaining notes are on the crystal's structure and ground state.", "The crystal's relaxation moved far from the starting structure."]}, "run_times": {"this_property": ["Our DFT code, r²SCAN single point with Bader charges (79 atoms, 42 k-points): 2.8 min on 16 vCPUs (AMD EPYC)."]}}